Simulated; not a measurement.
{"formula": "LaAl3O6", "space_group": "C2/c", "property": "Bader charges", "method": {"name": "r²SCAN, with Bader's analysis of the density", "program": "our DFT code", "known_error": "In our tests on over 100 crystals, our DFT code's and VASP's mean charges of an element differed by 0.01 e in the median, and by about 0.3 e at most, in perchlorates, where our DFT code's match a calculation with all the electrons."}, "notes": ["A Bader charge is not an oxidation state: in a salt it's usually smaller, and in an alloy it also counts how the atoms share the space.", "Our own script averages the atoms' charges, and gives any maximum of the density on a bond between two like atoms of a non-metal or metalloid to those atoms.", "The remaining notes are on the crystal's structure and ground state.", "The gap in r²SCAN is typically 20 to 30% too narrow, by our tests."], "structure": {"cell": {"a": 10.785, "b": 8.888, "c": 6.23, "beta": 119.04}, "sites": [["La", "4e", 0, 0.1851, 0.25], ["Al", "4e", 0, 0.8084, 0.25], ["Al", "8f", 0.2042, 0.4411, 0.1754], ["O", "8f", 0.103, 0.2841, 0.0214], ["O", "8f", 0.1097, 0.0804, 0.6807], ["O", "8f", 0.1725, 0.4291, 0.4356]], "relaxed_in": "r²SCAN", "starting_structure": "a calculated one from the Alexandria database"}, "values": {"mean_charges_e": {"La": 2.22, "Al": 2.56, "O": -1.65}, "mean_basin_volumes_Å3": {"La": 18.2, "Al": 3.7, "O": 16.9}}, "ground_state": {"method": "r²SCAN", "program": "our DFT code", "energy_above_hull_meV_per_atom": 103, "magnetic_order": "none"}, "run_times": {"this_property": ["Our DFT code, r²SCAN single point with Bader charges (20 atoms, 144 k-points): 9 s on 16 vCPUs (AMD EPYC)."]}}